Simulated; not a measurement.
{"formula": "Sr3Ag2In", "space_group": "P4/mmm", "property": "electric field gradients and quadrupole couplings", "method": {"name": "r²SCAN", "program": "dft", "known_error": "In our tests on 74 crystals, 83 quadrupole couplings of various elements lay typically 10% from the measured ones, and within 25% four times in five, though small ones can be far off."}, "notes": ["The gradients are for atoms at rest. Vzz is the tensor's principal value of largest size. A coupling is the size of eQVzz/h, for the isotope's tabulated quadrupole moment Q (Stone, IAEA, INDC(NDS)-0833, 2021). A site's number counts its element's sites in the structure's order.", "Spin–orbit coupling is left out, which can move the gradients at and beside In. In our tests it moved some heavy elements' by next to nothing, and Bi's in Bi₂Se₃ by over half."], "caution": "Some of these results are doubtful; see the notes after them.", "structure": {"cell": {"a": 3.884, "c": 12.267}, "sites": [["Sr", "1a", 0, 0, 0], ["Sr", "2g", 0, 0, 0.3228], ["Ag", "2h", 0.5, 0.5, 0.1611], ["In", "1d", 0.5, 0.5, 0.5]], "relaxed_in": "r²SCAN", "starting_structure": "a calculated one from the Alexandria database"}, "values": {"sites": {"Sr1": {"Vzz_1e21_V_per_m2": -0.57, "asymmetry": 0.0, "isotope": "87Sr", "quadrupole_coupling_size_MHz": 4.19, "highest_NQR_line_MHz": 0.699}, "Sr2": {"Vzz_1e21_V_per_m2": -0.04}, "Ag": {"Vzz_1e21_V_per_m2": null}, "In": {"Vzz_1e21_V_per_m2": -13.0, "asymmetry": 0.0, "Vzz_axis": "along c", "isotope": "115In", "quadrupole_coupling_size_MHz": 242, "highest_NQR_line_MHz": 40.4}}}, "ground_state": {"method": "r²SCAN", "program": "dft", "energy_above_hull_meV_per_atom": 48, "magnetic_order": "none"}, "notes_on_the_results": {"notes": ["In 10²¹ V/m², Vzz comes out as −0.39 (asymmetry 0.00) at Ag. That isn't given as a value, since it changes much with the k-points.", "By Löwdin's projections, In's p orbital along the axis of Vzz holds 0.93 electrons, and the two across it 0.65 each on average. These counts move charge from anions to cations, so they compare only between sites with like neighbours, and to about 0.03 electron. In our tests such counts followed large changes of a gradient, but not always those of about 10%.", "At Sr1 and Sr2, a coarser mesh of k-points may change the gradient by up to a quarter, or by 0.04 × 10²¹ V/m² where it is small.", "At Sr2 the asymmetry comes out as 0.00, and 87Sr's coupling and highest NQR line as 0.295 and 0.049 MHz. Only Vzz is given as a value, and it shows only that the gradient is near zero, since in a metal so small a one may be mostly the k-mesh's noise."]}, "run_times": {"this_property": ["r²SCAN single point with electric field gradients (6 atoms, 2,250 k-points): 13 s on 16 vCPUs (AMD EPYC).", "r²SCAN single point with electric field gradients (6 atoms, 1,014 k-points): 9 s on 4 vCPUs (AMD EPYC).", "r²SCAN single point (6 atoms, 486 k-points): 14 s on 4 vCPUs (AMD EPYC).", "Together these used 5.0 vCPU-minutes."]}}